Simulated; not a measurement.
{"formula": "Sr4Ca3MnO8", "space_group": "R-3m", "property": "magnetic ordering temperature, exchange couplings and magnons", "method": {"name": "r²SCAN+U (U = 1.7 eV on Mn) fit to collinear orders' energies, with a classical Monte Carlo", "program": "The DFT code and UppASD 6.0.2", "known_error": "On oxides and fluorides with a U it was mostly too low, and came within a quarter of the measured ordering temperature for 7 of 9 in our first test but only 1 of 11 in a second, where it gave 0.1 to 2 times the measured one, and it was far too high for a ferromagnetic iodide."}, "notes": ["These values belong to the calculated collinear order, which may well not be the real one, and another order would have others.", "The couplings are from the energies of collinear orders, with the relaxed crystal held. 6 runs were made, in cells of up to 32 atoms. The k-meshes have 24 to 25 points.", "The Curie–Weiss temperature is much rougher than an ordering temperature, and can have the wrong sign where couplings compete.", "With the same couplings, quantum spins S would have mean-field and Curie–Weiss temperatures (S + 1)/S times as large as these classical ones.", "With a U the couplings and magnons may still be too strong. Classical spins order too low, which can hide that in the temperature.", "The remaining notes are on the crystal's structure and ground state.", "In our tests on oxides of divalent Mn or Ni, the gap in r²SCAN with a U was mostly too narrow, by up to 1.8 eV.", "r²SCAN+U can choose the wrong magnetic order, or give one to a crystal that really has none."], "caution": "Some of these results are doubtful; see the notes after them.", "values": {"neel_temperature_K": null}, "structure": {"cell": {"a": 6.975, "c": 17.125}, "sites": [["Sr", "3a", 0, 0, 0], ["Sr", "9e", 0.5, 0, 0], ["Ca", "9d", 0.5, 0, 0.5], ["Mn", "3b", 0, 0, 0.5], ["O", "6c", 0, 0, 0.2449], ["O", "18h", 0.1648, 0.8352, 0.5774]], "relaxed_in": "r²SCAN+U (U = 1.7 eV on Mn)", "starting_structure": "a calculated one from the Alexandria database"}, "ground_state": {"method": "r²SCAN+U", "program": "dft", "energy_above_hull_meV_per_atom": 62, "magnetic_order": "antiferromagnetic", "kind_of_order_is_decided_in_this_method": false}, "notes_on_the_results": {"notes": ["The fit is too poor for any of the figures below to be given as a value. Such a misfit comes from couplings of more than two spins, from orbitals that are filled differently in different orders, or from longer couplings than could be fitted.", "They are fitted to E = −Σ J e·e over pairs of unit vectors, so a positive J favours parallel spins. There are 2 couplings, out to 7.0 Å, which take in those of longer bonds. The fit misses the energies by 0.06 meV per spin, where those energies span 0.44 meV per spin. The spins are Mn 5.0 μB, by the orders' net moments.", "The chief couplings in meV, each with the first atom's number of such neighbours and how their spins lie: Mn–Mn −0.06 (6 at 6.98 Å, 67% opposed), −0.05 (6 at 6.98 Å, 67% opposed).", "All of one atom's couplings add up to: Mn +0.22 meV. In such a sum each counts as positive where it favours this order. In the model, parallel spins lie 0.44 meV per spin above this order, with the structure held.", "This order isn't quite stable in the model, but cooling it in UppASD finds nothing that is lower by a thousandth of its energy.", "In a classical Monte Carlo (UppASD) it orders at 0.30 K, against 0.86 K in mean field. In two directions or three the order has next to no stiffness against a slow twist, since its couplings are weak there, or cancel. The Monte Carlo's figure then rests on what little holds the order together, and on the shape of the sample that was simulated, so it isn't given as a value. Whether and where the real crystal orders would also depend on quantum fluctuations and on the anisotropy, which is left out. The Curie–Weiss temperature is −2.6 K for these classical spins.", "Magnons, by UppASD's linear spin-wave theory without anisotropy: their band is 0.18 meV wide, and long waves travel at 0.13 km/s in the fastest direction. The long waves' speed in the slowest direction couldn't be settled.", "The remaining notes are on the crystal's structure and ground state.", "The magnetic order is undecided, since the lowest states are too close to rank with confidence.", "The gap depends on the order: in r²SCAN+U and on the same k-points, another state, with a net moment of 5.0 μB per formula unit, has a gap that is 0.13 eV narrower."]}, "run_times": {"this_property": ["r²SCAN+U single point, 4 runs (32 atoms, 24 k-points, spin-polarised): 11 to 16 s each on 16 vCPUs (AMD EPYC), summing to 57 s.", "r²SCAN+U single point, 2 runs (32 atoms, 25 k-points, spin-polarised): 20 to 24 s each on 4 vCPUs (AMD EPYC).", "UppASD, classical Heisenberg Monte Carlo temperature scan with the model's ground state and spin waves (2 spins and 12 couplings per cell, supercells of some thousands of spins): 28 s on 16 vCPUs (AMD EPYC).", "Together these used 26 vCPU-minutes."]}}